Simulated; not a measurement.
{"formula": "Zn8Se7S", "space_group": "F-43m", "property": "Seebeck coefficient against doping and temperature", "of": {"carriers": "holes"}, "method": {"name": "Boltzmann equation at a constant relaxation time, on HSE06's bands with spin–orbit coupling, as our own script fitted them to its levels and r²SCAN's", "program": "The DFT code and BoltzTraP2 26.3.1"}, "notes": ["BoltzTraP2 interpolated the bands from 38 k-points that symmetry leaves distinct, and misses further points near the edges by about 3 meV.", "Each mass is that of one parabolic band with as many holes and the same conductivity or Seebeck coefficient.", "While one sign of carrier conducts, the coefficient depends on how the relaxation time changes with energy, and not on its length. The second set of values has scattering in proportion to the density of states, which in doped crystals missed measurements by more, nearly always falling short, and sometimes had the wrong sign.", "Doping only moves the Fermi level in the static crystal's bands, which is crude at 10²¹ per cm³. Phonon drag and polarons are left out, and whether the crystal can be so doped or so heated isn't calculated.", "The remaining notes are on the crystal's structure and ground state.", "The gap in r²SCAN is typically 20 to 30% too narrow, by our tests."], "caution": "Some of these results are doubtful; see the notes after them.", "values": {"net_doping_per_cm3": [1e+18, 1e+19, 1e+20, 1e+21], "seebeck_coefficient_microvolt_per_K": {"300 K": [498, 303, 130, 47], "600 K": [600, 403, 217, 86], "900 K": [665, 467, 275, 117]}, "seebeck_coefficient_with_scattering_by_density_of_states_microvolt_per_K": {"300 K": [440, 246, 84, 17], "600 K": [533, 336, 152, 36], "900 K": [591, 393, 203, 61]}, "conductivity_over_relaxation_time_1e18_per_ohm_m_s": {"300 K": [0.042, 0.42, 4.0, 33], "600 K": [0.039, 0.38, 3.7, 32], "900 K": [0.036, 0.36, 3.5, 31]}, "fermi_level_below_the_valence_band_top_eV": {"300 K": [-0.08, -0.02, 0.06, 0.28], "600 K": [-0.23, -0.11, 0.03, 0.26], "900 K": [-0.4, -0.22, -0.03, 0.24]}, "conductivity_mass_in_electron_masses": {"300 K": [0.67, 0.67, 0.71, 0.85], "600 K": [0.73, 0.73, 0.76, 0.88], "900 K": [0.79, 0.79, 0.81, 0.92]}, "seebeck_mass_in_electron_masses": {"300 K": [1.0, 1.0, 1.1, 1.6], "600 K": [1.1, 1.2, 1.2, 1.5], "900 K": [1.3, 1.3, 1.3, 1.5]}, "highest_power_factor_over_relaxation_time_1e10_W_per_m_K2_s": {"300 K": 7.2, "600 K": 24, "900 K": 42}, "doping_at_that_power_factor_per_cm3": {"300 K": 1e+21, "600 K": 8e+20, "900 K": 8e+20}, "seebeck_coefficient_at_that_power_factor_microvolt_per_K": {"300 K": 47, "600 K": 94, "900 K": 130}, "with_a_coefficient_of_at_least_100_microvolt_per_K": {"highest_power_factor_over_relaxation_time_1e10_W_per_m_K2_s": {"300 K": 6.8, "600 K": 24}, "doping_at_that_power_factor_per_cm3": {"300 K": 1e+20, "600 K": 7e+20}, "seebeck_coefficient_at_that_power_factor_microvolt_per_K": {"300 K": 128, "600 K": 101}}, "gap_of_these_bands_eV": 2.34}, "structure": {"cell": {"a": 11.264}, "sites": [["Zn", "16e", 0.1252, 0.1252, 0.1252], ["Zn", "16e", 0.6216, 0.6216, 0.6216], ["Se", "4a", 0, 0, 0], ["Se", "24g", 0.5006, 0.25, 0.25], ["S", "4b", 0.5, 0.5, 0.5]], "relaxed_in": "r²SCAN", "starting_structure": "an ordered model of a disordered alloy, made by putting other elements into a structure from the Materials Project or the Crystallography Open Database and relaxing it with the learned potential PET-OMat"}, "ground_state": {"method": "r²SCAN", "program": "dft", "energy_above_hull_meV_per_atom": 5, "magnetic_order": "none"}, "notes_on_the_results": {"notes": ["The bands are r²SCAN's, corrected by a fit to HSE06's own levels at 33 k-points. Near the edges the fit misses a point that is left out of it by about 1 meV, on average.", "The bands have a gap of 2.34 eV, against a gap of 1.80 eV in r²SCAN with spin–orbit coupling.", "Within 0.3 eV of their top, the valence bands have maxima at Γ (one valley, shared by 2 bands).", "The highest power factor is sought among the dopings of 10¹⁷ to 10²¹ per cm³ that give the coefficient the carriers' own sign, and leave the Fermi level within 0.5 eV of the gap. At 300 K it is still rising at one of those limits. At 300 and 600 K its coefficient is under 100 μV/K in size, so the carriers' own conduction of heat would leave a poor thermoelectric."], "on_the_method": {"known_error": "In our only tests with gaps over 1 eV in r²SCAN, on three oxides and TiCoSb, whose gaps reach 2.2 eV, it fell short of all 14 measured coefficients, typically by a third."}}, "run_times": {"this_property": ["r²SCAN+SOC single point with band energies, 4 runs (16 atoms, 3×3×3 k-mesh): from 15 s (bands at 3 k-points) to 33 s (bands at 32 k-points) on 16 vCPUs (AMD EPYC), summing to 89 s.", "r²SCAN+SOC single point with band energies (16 atoms, 3×3×3 k-mesh, bands at 2 k-points): 23 s on 4 vCPUs (AMD EPYC).", "Gaussian-process model of a hybrid's correction to the bands, 3 runs: 1 s each on 4 vCPUs (AMD EPYC), summing to 3 s.", "HSE06+SOC single point with band energies, 5 runs (16 atoms, 16 k-points, bands at 6 k-points, light settings): 2.2 to 2.8 min each on 32 vCPUs (AMD EPYC), summing to 12 min.", "BoltzTraP2, band interpolation and Boltzmann transport (16 atoms, 20 bands, 38 irreducible k-points): 7 s on 4 vCPUs (AMD EPYC).", "BoltzTraP2, band interpolation and search for valleys (16 atoms, 20 bands, 38 irreducible k-points): 5 s on 4 vCPUs (AMD EPYC).", "Together these used 7.0 vCPU-hours."]}}